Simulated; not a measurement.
{"formula": "(H3O)2HfF6", "space_group": "P-3m1", "property": "spin–orbit splittings at the band edges", "method": {"name": "r²SCAN with spin–orbit coupling", "program": "dft", "known_error": "In our tests on 11 semiconductors with no atom heavier than tellurium, r²SCAN's split-off energies were typically 5% under the measured ones (in Carrier and Wei, arXiv:cond-mat/0403409), while its gaps are usually too narrow, and its spin splittings have had only one test against measurement (Sakano et al., arXiv:1205.3005)."}, "notes": ["The bands, and so the gap, were made self-consistent with spin–orbit coupling, with no atom moved.", "The crystal has an inversion, which with time reversal keeps every level twofold, so no band's spins are split.", "Coordinates of k are in the reciprocal axes of the conventional cell.", "The remaining notes are on the crystal's structure and ground state.", "In a crystal of molecules, the gap in r²SCAN+rVV10 was typically 35 to 45% narrower than by G₀W₀ in our tests."], "caution": "The crystal's structure or ground state is in some doubt; see the notes after the results.", "structure": {"cell": {"a": 6.693, "c": 4.781}, "sites": [["Hf", "1a", 0, 0, 0], ["O", "2d", "1/3", "2/3", 0.4595], ["H", "6i", 0.2522, 0.7478, 0.3798], ["F", "6i", 0.1411, 0.8589, 0.2396]], "relaxed_in": "r²SCAN+rVV10", "starting_structure": "a calculated one, made by putting other elements into a structure from the Materials Project or the Crystallography Open Database and relaxing it with the learned potential PET-OMat"}, "values": {"r²SCAN_gap_without_the_coupling_eV": 8.11, "r²SCAN_gap_with_the_coupling_eV": 8.11, "valence_top_at": "near k = (0, 0.46, 0.29)", "conduction_bottom_at": "Γ", "valence_spin_splitting_meV": 0, "valence_spin_splitting_coefficient_α_eV_Å": 0, "conduction_spin_splitting_meV": 0, "conduction_spin_splitting_coefficient_α_eV_Å": 0}, "ground_state": {"method": "r²SCAN+rVV10", "program": "dft", "energy_above_hull_meV_per_atom": 55, "magnetic_order": "none"}, "notes_on_the_results": {"notes": ["Without the coupling, neither edge is a threefold level that lies clear of the other bands, so no split-off energy is given.", "The remaining notes are on the crystal's structure and ground state.", "The crystal's relaxation moved far from the starting structure.", "The crystal lies 55 meV per atom above another structure of this formula, one built by analogy with a form of ZrO₂H₆F₆, in space group C2/c."]}, "run_times": {"this_property": ["r²SCAN single point, 2 runs (15 atoms): 6 s (60 k-points) and 11 s (243 k-points) on 4 vCPUs (Intel Xeon).", "r²SCAN single point with band energies, 2 runs (15 atoms, 60 k-points): 8 s (bands at 14 k-points) and 12 s (bands at 50 k-points) on 4 vCPUs (Intel Xeon).", "r²SCAN+SOC single point with band energies (15 atoms, 60 k-points, with a search for the band edges over many further k-points): 7 s on 16 vCPUs (Intel Xeon).", "Together these used 4.3 vCPU-minutes."]}}